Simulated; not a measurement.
{"property": "capture of carriers at a defect's level", "host": "silicon", "formula": "Si", "space_group": "Fd-3m", "defect": "Ga on a site of Si next to a vacancy of Si", "symbol": "Ga_Si–v_Si", "level": "(+1/0)", "series": ["Capture at the levels of Ga_Si–v_Si in silicon", "Capture at the (+1/0) level of Ga_Si in silicon, alone and with a neighbouring defect", "Capture at the (+1/0) level of v_Si in silicon, alone and with a neighbouring defect"], "method": "Every value is calculated by DFT, and not measured, in our plane-wave PAW DFT code. Each is under its method's name: the screened hybrid HSE06; DD-r²SCAN, which is r²SCAN with a share of 1/ε∞ = 0.089 of unscreened exact exchange; the middle-range hybrid HISS; or plain r²SCAN, whose gap is too narrow. The cell has 216 sites, on r²SCAN's lattice, with a shifted 2×2×2 k-mesh and smooth cutoffs centred on 300 eV (HSE06 and HISS) and 360 eV (DD-r²SCAN and r²SCAN). Each charge's start came from a search of many sites, shapes and spins in r²SCAN and HSE06, on an earlier build. HSE06 relaxed those starts. To find two states that a downhill path joins, one charge's structure is then given the other charge and relaxed. Each method relaxed both states at those spins, and followed each along the line through the minima, with closed shells kept unpolarised. Lower electronic states were searched for at both minima's structures, and not at the other points. The points take a looser SCF tolerance than the default, which moved a test's energy by under 0.2 meV. Where the carrier leaves its orbital on the defect, the difference of the two curves is extended as a straight line. Levels have Kumagai and Oba's correction (Phys. Rev. B 89, 195205), and count from that method's own band edges. Cross-sections follow Alkauskas, Yan and Van de Walle (Phys. Rev. B 90, 075202), on each method's anharmonic curves. All take HSE06's electron–phonon coupling with the bands within 26 meV of the edge, uncorrected for the cell's charge, and a point charge's Sommerfeld factor at HSE06's harmonic mean mass. That analysis is by our own code. There is no spin–orbit coupling, dispersion term, vibrational entropy or narrowing of the gap by vibrations.", "lab_check": {"result": "This kind missed most of the marks that were set before it was compared with measurements. Only its levels passed. The figures are HSE06's, mostly for Si, Ge and GaN, and no gate oxide or silicon nitride was checked.", "levels": "Passed in HSE06 and DD-r²SCAN, and missed in the other two. 55 of 57 were found, and missed by 0.13 eV on average (10% of the gap), and by up to 0.67. DD-r²SCAN's missed by 0.13, HISS's by 0.18 and r²SCAN's by 0.28. Differences within a host missed by 0.14 eV, which is 90% of their mean size, though those over 0.2 eV had the right sign in 93% of pairs. The only three in oxides (Ga₂O₃ and ZnO) were all about 0.4 eV too shallow (34 to 71% of their depth). HSE06's gaps of GaN and AlN are 8% too narrow, and the other hybrids' 5 to 16% too wide. Oxides' gaps may be further off.", "relaxation_energies": "Missed. 20 were too large by 0.17 eV on average (53% of the measured mean), as an offset and not a factor, and the other hybrids' were larger still. In GaN about 0.07 eV of that comes from how the measured ones are defined. Changes within a host were good to 28%, and those over 0.1 eV had the right sign in 96% of pairs. Ten phonon energies were 37% too low, largely as they leave out the ions beyond the cell.", "light": "Missed. All 16 energies were too low, by 0.45 eV on average (17%; DD-r²SCAN's missed by 12% and HISS's by 11%) and by up to 1.3 in ZnO, though changes over 0.2 eV within a host all had the right sign. Ten widths in GaN were within 11% on average, but their order was unreliable.", "cross_sections": "Missed badly. 30 of 44 got a value. The 16 that release under three times their relaxation energy were off by a median factor of 10, and by up to 10⁵. The other 14 were off by a median factor of about 6,000, and by up to 10¹⁰ or more, nearly all too low, as were all 7 at attractive centres.", "barriers": "Missed. The cross-sections' own had a value for only 11, which missed by 0.02 eV on average, or as much as their size. Of the 16 classical barriers on the curves, 8 were under 0.1 eV, and the rest were 0.12 to 2.3 eV. So a high barrier or a small cross-section here doesn't show that the real capture is slow."}, "known_error": "A random sample, of 69 levels of 25 defects, was repeated in HSE06 in a cell about twice as large, at one k-point. In gaps over 2 eV the levels moved by 0.3% of the gap on average, the relaxation energies by 1.5% of their mean and the barriers by 5% of theirs. In narrower gaps those were 1.3%, 7% and 27%, the last mostly in a few cases. Cross-sections typically moved under twofold, but at worst by over 10⁵ (in Ge). By the later, fuller set of those repeats, about one in nine distances between the minima, and one in seven Huang–Rhys factors, moved by 10% or more. Searching 26 crossings in all coordinates changed their barriers by about 20% of their mean, and lowered 5 by over 0.1 eV. In a small cell, VASP's HSE06 repeated 172 sums of the two relaxation energies to 0.3% of their mean in the wider gaps, and to 0.5% in the narrower. In one more it ended in another electronic state, and was 55% higher. A barrier that rests on an extended curve is rough. Searching 61 defects again, with three times the random moves, found a lower state at 7 of their 183 stable charges (4%).", "definitions": "Q is the mass-weighted distance along the straight line from the higher charge's minimum (x = 0) to the lower's (x = 1). A charge's relaxation energy is its energy at the other's structure above its own minimum. Its phonon energy is from the cell's curvature along Q about that minimum, and its Huang–Rhys factor counts the phonons in its relaxation. A barrier on the curves is the least classical energy at which the two states meet, with the carrier at its band's edge. Tunnelling or a crossing off the line can make a real activation energy far lower, and a repulsive centre's field adds to it. Marcus's is (released − λ)²/4λ, for the mean relaxation energy λ, where the two are within twofold. A capture is inverted if it releases more than the final charge's relaxation energy. Light's energies are vertical ones, between the level and that band's edge. They're given where they lie in the gap and both charges keep the carrier on the defect, and don't show that it glows. A width is at half height, for a Gaussian. It takes one vibration along the line for all those in the cell, and so is narrower than they would give wherever soft and stiff ones both take part. A cross-section is for direct capture by many phonons alone, into one final structure, and is the coefficient over √(3kT/m), with the density-of-states mass. It leaves out capture through excited or hydrogen-like states, other vibrations, Auger capture and light, so a real one can be far larger. The carrier is taken to be in its band, though many oxides trap holes by themselves. A host's atom between the sites, with an empty site beside it, has sometimes just swung aside by about 1 Å, with its bonds whole. A small v is a vacancy.", "notes_with_values_in_HSE06_unless_they_name_another_method": ["Some of these results are doubtful; see the notes after them."], "band_gap_eV": {"HSE06": 1.14, "DD-r²SCAN": 1.15, "HISS": 1.42, "r²SCAN": 0.77}, "level_above_valence_band_eV": {"HSE06": 0.26, "DD-r²SCAN": 0.23, "HISS": 0.39, "r²SCAN": 0.1}, "distance_between_the_minima_u½Å": {"HSE06": 3.11, "DD-r²SCAN": 2.73, "HISS": 3.17, "r²SCAN": 2.37}, "longest_move_of_an_atom_Å": {"HSE06": 0.31, "DD-r²SCAN": 0.27, "HISS": 0.32, "r²SCAN": 0.23}, "states": [{"charge": 1, "net_spin_μB": 0, "structure_in_HSE06": "One Ga lies on a 4-fold site of Si, with 3 Si at 2.38 Å. A 4-fold site of Si is empty, 2.57 Å from the Ga.", "relaxation_energy_eV": {"HSE06": 0.16, "DD-r²SCAN": 0.13, "HISS": 0.2}, "phonon_energy_meV": {"HSE06": 14, "DD-r²SCAN": 14, "HISS": 15, "r²SCAN": 14}, "Huang_Rhys_factor": {"HSE06": 12.0, "DD-r²SCAN": 9.7, "HISS": 14.0, "r²SCAN": 7.4}}, {"charge": 0, "net_spin_μB": 1, "structure_in_HSE06": "One Ga lies on a 4-fold site of Si, with 3 Si at 2.37 to 2.38 Å. A 4-fold site of Si is empty, 2.60 Å from the Ga.", "relaxation_energy_eV": {"HSE06": 0.17, "r²SCAN": 0.09}, "phonon_energy_meV": {"HSE06": 12, "DD-r²SCAN": 12, "HISS": 12, "r²SCAN": 12}, "Huang_Rhys_factor": {"HSE06": 14.0, "DD-r²SCAN": 8.0, "HISS": 4.9, "r²SCAN": 7.7}}], "electron_capture": {"reaction": "Ga_Si–v_Si(+1) + e⁻ → Ga_Si–v_Si(0)", "centre": "attractive", "energy_released_eV": {"HSE06": 0.88, "DD-r²SCAN": 0.92, "HISS": 1.03, "r²SCAN": 0.67}, "barrier_rests_on_an_extended_curve_in": "HSE06, DD-r²SCAN, HISS and r²SCAN", "barrier_on_the_curves_eV": {"HSE06": 1.44, "DD-r²SCAN": 1.78, "HISS": 1.63, "r²SCAN": "1.4 to over 2.5, by where the extension begins"}, "Marcus's_barrier_eV": {"HSE06": 0.8, "DD-r²SCAN": 1.38, "r²SCAN": 0.84}, "emitted_light_eV": {"HSE06": 0.71, "DD-r²SCAN": 0.82, "HISS": 0.97, "r²SCAN": 0.58}, "its_width_at_0_K_eV": {"HSE06": 0.1}, "absorbed_light_that_frees_the_carrier_eV": {"HSE06": 1.04, "DD-r²SCAN": 1.06, "HISS": 1.23}, "doubts_on_the_cross_section": "In HSE06 the capture releases over three times its relaxation energy, where one vibration gives far too little, and other routes usually take over. An attractive centre often captures much faster through its hydrogen-like states.", "direct_multiphonon_cross_section_at_300_K_cm²": {"HSE06": "under 1e-24", "DD-r²SCAN": "under 1e-24", "HISS": "under 1e-24"}, "in_HSE06": {"coupling_eV_per_u½Å": 0.0082, "coupling_taken_at": "Ga_Si–v_Si(0)", "Sommerfeld_factor_at_300_K": 7.4}}, "hole_capture": {"reaction": "Ga_Si–v_Si(0) + h⁺ → Ga_Si–v_Si(+1)", "centre": "neutral", "energy_released_eV": {"HSE06": 0.26, "DD-r²SCAN": 0.23, "HISS": 0.39, "r²SCAN": 0.1}, "barrier_on_the_curves_eV": {"HSE06": 0.03, "DD-r²SCAN": 0.03, "HISS": 0.1, "r²SCAN": 0.0}, "Marcus's_barrier_eV": {"HSE06": 0.01, "DD-r²SCAN": 0.03, "r²SCAN": 0.0}, "emitted_light_eV": {"HSE06": 0.1, "DD-r²SCAN": 0.09, "HISS": 0.19}, "its_width_at_0_K_eV": {"HISS": 0.11}, "absorbed_light_that_frees_the_carrier_eV": {"HSE06": 0.42, "DD-r²SCAN": 0.33, "HISS": 0.45, "r²SCAN": 0.2}, "direct_multiphonon_cross_section_at_300_K_cm²": {"HSE06": 2.3e-14, "DD-r²SCAN": 2.3e-14, "HISS": 3e-15, "r²SCAN": 2.1e-14}, "its_range_among_the_hybrids_in_decades": 0.9, "in_HSE06": {"coupling_eV_per_u½Å": 0.015, "coupling_taken_at": "Ga_Si–v_Si(+1)", "Sommerfeld_factor_at_300_K": 1.0, "coefficient_at_300_K_cm³_per_s": 3.6e-07, "cross_section_cm²": {"150 K": 1.7e-14, "450 K": 2.5e-14}, "its_activation_energy_near_300_K_eV": 0.01}}, "agreement_between_methods": {"the_level_lies": {"in the gap's lower half": "HSE06, DD-r²SCAN, HISS and r²SCAN"}, "the_lower_barrier_on_the_curves_is": {"the hole's": "HSE06, DD-r²SCAN and HISS"}, "the_electron's_capture_is": {"inverted": "HSE06, DD-r²SCAN, HISS and r²SCAN"}, "the_hole's_capture_is": {"inverted": "HSE06, DD-r²SCAN and HISS", "not inverted": "r²SCAN"}, "range_of_λ_among_the_hybrids_as_percent_of_its_mean": 33}, "atoms_in_HSE06": {"orbital_that_takes_the_carrier": "By Löwdin's projections at x = 0.5 and one k-point, which can make like atoms differ, it has 41% on Si3 (mostly p), 7% on Si2 (mostly p) and 7% on Si1 (mostly p), and 16% on the half of the atoms that is furthest from the defect.", "bonds_and_near_distances_that_change_most_Å_from_+1_to_0": ["Si2–Si1 3.770 → 3.161", "Si1–Ga1 4.005 → 3.863", "Si2–Ga1 4.005 → 3.863", "Si2–Si8 2.367 → 2.456", "Si7–Si1 2.367 → 2.456", "Si8–Si12 2.387 → 2.417", "Si7–Si11 2.388 → 2.417", "Si14–Si10 2.387 → 2.359", "Si13–Si9 2.387 → 2.359"], "shortest_distances_between_a_vacancy's_neighbours_Å": ["Si–Si 3.77 → 3.16 (3.85 in the perfect crystal)", "Si–Si 3.77 → 3.72 (3.85 in the perfect crystal)", "Si–Si 3.77 → 3.72 (3.85 in the perfect crystal)", "Si–Ga 4.00 → 3.86 (3.85 in the perfect crystal)", "Si–Ga 4.00 → 3.86 (3.85 in the perfect crystal)", "Si–Ga 4.01 → 4.07 (3.85 in the perfect crystal)"], "columns": "atom | place at x = 0, in Å from the defect's middle | move to x = 1, in Å | moments at x = 0 and 1, in μB", "nearest_atoms": ["Ga1 | 0.74 -0.74 0.74 | 0.01 -0.02 0.02 | 0.00 0.01", "Si1 | -2.09 -0.58 -2.09 | 0.01 0.18 0.25 | 0.00 0.05", "Si2 | -2.09 2.09 0.58 | 0.01 -0.25 -0.18 | 0.00 0.05", "Si3 | 0.58 2.09 -2.09 | 0.08 0.02 -0.02 | 0.00 0.45", "Si4 | -0.82 -2.01 2.01 | -0.01 0.00 0.00 | 0.00 0.00", "Si5 | 2.01 0.82 2.01 | 0.01 0.00 -0.01 | 0.00 0.00", "Si6 | 2.01 -2.01 -0.82 | 0.01 0.01 0.00 | 0.00 0.00", "Si7 | -0.71 -1.95 -3.43 | -0.04 0.11 0.12 | 0.00 0.00", "Si8 | -0.71 3.43 1.95 | -0.04 -0.12 -0.11 | 0.00 0.00", "Si9 | 1.95 3.43 -0.71 | 0.05 0.03 -0.04 | 0.00 0.05", "Si10 | 1.95 0.71 -3.43 | 0.05 0.04 -0.03 | 0.00 0.05", "Si11 | -2.11 -3.32 -4.80 | 0.02 0.06 0.07 | 0.00 0.00", "Si12 | -2.11 4.80 3.32 | 0.02 -0.07 -0.06 | 0.00 0.00", "Si13 | 3.32 4.80 -2.11 | 0.03 0.03 -0.01 | 0.00 0.04", "Si14 | 3.32 2.11 -4.81 | 0.03 0.01 -0.03 | 0.00 0.04"]}, "curves_in_HSE06": {"columns": "x | Q in u½Å | the cell's energy in eV above its own minimum, of Ga_Si–v_Si(+1) | of Ga_Si–v_Si(0). Brackets mark a point that the curve leaves out, as one charge's electrons are changing their state there or before it, and a dash one that wasn't obtained.", "points": ["-2.81 | -8.74 | 2.603 | –", "-2.13 | -6.63 | 1.415 | –", "-1.48 | -4.61 | 0.631 | –", "-0.86 | -2.67 | 0.190 | (0.342)", "0.00 | 0.00 | 0.000 | 0.165", "0.25 | 0.78 | 0.012 | 0.093", "0.50 | 1.56 | 0.046 | 0.042", "0.75 | 2.33 | 0.095 | 0.011", "1.00 | 3.11 | 0.158 | 0.000", "1.91 | 5.95 | 0.571 | 0.235", "2.35 | 7.30 | 1.099 | 0.725", "2.66 | 8.28 | 1.900 | 1.508", "2.93 | 9.12 | 3.123 | 2.719"]}, "host_crystal": {"primitive_cell_Å": ["0.0000 2.7221 -2.7221", "-2.7221 -2.7221 0.0000", "0.0000 2.7221 2.7221"], "supercell_matrix": [[-3, -6, -3], [-3, 0, 3], [-3, 0, -3]], "nearest_image_Å": 16.3, "means_over_directions_in_HSE06": {"optical_permittivity": 11.22, "static_permittivity": 11.2}, "masses_of_one_band_and_valley_in_HSE06": {"electron": {"density_of_states": 0.32, "harmonic_mean": 0.26}, "hole": {"density_of_states": 0.57, "harmonic_mean": 0.22}}}, "notes_on_the_results": {"notes_with_values_in_HSE06_unless_they_name_another_method": ["In DD-r²SCAN, HISS and r²SCAN the carrier changes its orbital on the defect between the minima. The curves keep to one orbital, so barriers beyond that change are less sure.", "In r²SCAN the range of the electron's barrier includes an extension from a point at which two orbitals seem to mix, which tends to be too high."]}, "run_times": ["HSE06 relaxation and search for lower electronic states in our DFT code, 3 runs (215 atoms): 26 to 45 s each on one H200.", "HSE06 in our DFT code: both charges' relaxations, the points of both curves, and the searches for lower electronic states (215 atoms): 225 s on one H200.", "HSE06 relaxation of the perfect supercell, and band edges in the primitive cell, in our DFT code (216 atoms): 23 s on one H200.", "HSE06 electron–phonon couplings with the band edges in our DFT code (215 atoms): 185 s on one H200.", "DD-r²SCAN in our DFT code: both charges' relaxations, the points of both curves, and the searches for lower electronic states (215 atoms): 421 s on one H200.", "DD-r²SCAN relaxation of the perfect supercell, and band edges in the primitive cell, in our DFT code (216 atoms): 19 s on one H200.", "HISS in our DFT code: both charges' relaxations, the points of both curves, and the searches for lower electronic states (215 atoms): 281 s on one H200.", "HISS relaxation of the perfect supercell, and band edges in the primitive cell, in our DFT code (216 atoms): 29 s on one H100.", "r²SCAN in our DFT code: both charges' relaxations, the points of both curves, and the searches for lower electronic states (215 atoms): 2,464 s on 32 vCPUs (AMD EPYC).", "r²SCAN relaxation of the perfect supercell, and band edges in the primitive cell, in our DFT code (216 atoms): 34 s on 32 vCPUs (AMD EPYC)."]}